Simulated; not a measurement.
{"formula": "CeMnON", "space_group": "Pmc2_1", "property": "electric field gradients and quadrupole couplings", "method": {"name": "r²SCAN", "program": "dft", "known_error": "In our tests on 74 crystals, none a known magnet or with a U, 83 quadrupole couplings lay typically 10% from the measured ones, but small ones can be far off, and in four salts with nearly degenerate d orbitals Fe's Mössbauer splittings were mostly 1.6 to 3 times too large."}, "notes": ["The gradients are for atoms at rest. Vzz is the tensor's principal value of largest size. A coupling is the size of eQVzz/h, for the isotope's tabulated quadrupole moment Q (Stone, IAEA, INDC(NDS)-0833, 2021).", "Spin–orbit coupling is left out, which can move the gradients at and beside Ce. In our tests it moved some heavy elements' by next to nothing, and Bi's in Bi₂Se₃ by over half.", "The gradients are those of the magnetic state, whose order, uneven filling of the orbitals or slight distortion can give a site a gradient or an asymmetry that the structure's symmetry forbids. Where it makes a site's atoms differ, the largest is given. An NQR line leaves out the hyperfine field of that order, which would split it.", "The remaining notes are on the crystal's structure and ground state.", "r²SCAN leaves the 4f electron of trivalent Ce at the Fermi level, which can make an insulator a metal. A partly filled 4f shell has several states in r²SCAN, and a calculation can end in one that is up to 0.1 eV per atom above the lowest.", "Beside the open 4f shell of trivalent Ce, Eu or Yb, the gap in r²SCAN usually opens at the 4f levels, and was 4 to 8 times too narrow in our tests on five oxides.", "r²SCAN can choose the wrong magnetic order, or give one to a crystal that really has none."], "caution": "Some of these results are doubtful; see the notes after them.", "structure": {"cell": {"a": 3.551, "b": 5.604, "c": 5.84}, "sites": [["Ce", "2a", 0, 0.2154, 0], ["Mn", "2b", 0.5, 0.2422, 0.4706], ["O", "2a", 0, 0.3908, 0.3864], ["N", "2b", 0.5, 0.0338, 0.7459]], "relaxed_in": "r²SCAN", "starting_structure": "a calculated one from the Open Quantum Materials Database"}, "values": {"sites": {"Ce": {"Vzz_1e21_V_per_m2": null}, "Mn": {"Vzz_1e21_V_per_m2": -2.92, "asymmetry": 0.59, "Vzz_axis": "towards a neighbouring N", "isotope": "55Mn", "quadrupole_coupling_size_MHz": 23.3, "highest_NQR_line_MHz": 6.59}, "O": {"Vzz_1e21_V_per_m2": 3.78, "asymmetry": 0.49, "isotope": "17O", "quadrupole_coupling_size_MHz": 2.34, "highest_NQR_line_MHz": 0.672}, "N": {"Vzz_1e21_V_per_m2": 1.06, "asymmetry": 0.52, "isotope": "14N", "quadrupole_coupling_size_MHz": 0.525, "highest_NQR_line_MHz": 0.462}}}, "ground_state": {"method": "r²SCAN", "program": "dft", "energy_above_hull_meV_per_atom": 243, "magnetic_order": "antiferromagnetic"}, "notes_on_the_results": {"notes": ["In 10²¹ V/m², Vzz comes out as −7.08 (asymmetry 0.89) at Ce. That isn't given as a value, since the f shell may be partly filled, and this calculation can't be relied on for which of its orbitals are filled.", "By Löwdin's projections, Mn's d orbitals hold 5.38 electrons, and dxy + dx²−y² − (dxz + dyz)/2 − dz² is −0.05, with z along the axis of Vzz. These counts move charge from anions to cations, so they compare only between sites with like neighbours, and to about 0.03 electron. A positive imbalance makes Vzz more positive, but uneven p orbitals, which aren't counted, often outweigh it.", "Where the asymmetry is near 1, Vzz's sign and axis say little."]}, "run_times": {"this_property": ["r²SCAN single point with electric field gradients, 2 runs (16 atoms, spin-polarised): 12 min (360 k-points) and 22 min (810 k-points) on 16 vCPUs (Intel Xeon).", "r²SCAN single point (16 atoms, 360 k-points, spin-polarised): 12 min on 16 vCPUs (Intel Xeon).", "Together these used 12 vCPU-hours."]}}